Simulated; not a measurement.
{"material": "amorphous SiO₂/largely crystalline HfO₂ with an oxide layer of 75% Rb and 25% Ge", "family": "dipole layers between amorphous silica and largely crystalline hafnia", "design": {"dopant": "Rb", "codopant": "Ge", "share": 25}, "added_cations_1e14_per_cm2": {"Ge": 1.81, "Rb": 5.44}, "method": "Learned potentials made this structure. NEP89 quenched the two films, and PET-MAD relaxed them, and then, with every mass set to 25 u, melted the middle of the stack at 5000 K, held it at 3200 K for 4.5 ps, cooled it to 1400 K in 9 ps and then to 100 K, and relaxed it. r²SCAN at 500 eV (PAW, Γ point, dipole correction) then relaxed it for up to 12 steps, towards 0.12 eV/Å. Atoms tagged 0 stayed where the potentials put them, and those tagged 2 moved as one body. The undoped stacks' and crystalline oxides' values were calculated beforehand in the DFT code, with the same PAW files. A threshold shift is the vacuum step of a blank, which is the same stack with a layer of HfO₂, less this stack's.", "check_against_measurements": "This method missed its check: for six elements, differences between mean shifts were 0.32 V off, where 0.25 was allowed and predicting no change gives 0.44. That supports a large change's direction, and not its size. The other quantities are unchecked. No measured shift was compared for Ge. No measured shift was compared for Rb.", "limits": "There is no silicon channel, gate metal or fixed charge, and the layer was put at the interface by hand. The potentials have no explicit long-range electrostatics. PET-MAD's energies favour large dipoles more than r²SCAN's do, so it probably exaggerates differences between layers. The slab's free faces can set its gap. The melt's height is fixed by an assumed volume for each oxide, which the added thickness mostly repeats.", "note": "This is one small glass. Its step scatters from glass to glass by 0.6 to 1.2 V, depending on the layer, so only the mean of many is a prediction. A state's shares are as the DFT code divides it among the atoms, and another division would give other shares.", "zero_of_the_shifts": "The blank only adds HfO₂ to HfO₂, which should shift nothing, yet its vacuum step lies 0.26 ± 0.05 V from that of the stack with no layer, for an unknown cause. So the zero of these shifts is unsure by about that much, and those from the blank were mostly more negative than the measured ones.", "threshold_shift_of_all_cells_V": {"mean": -1.638, "standard_error": 0.102, "cells": 123, "mean_from_the_stack_with_no_layer": -1.373}, "r2SCAN": {"vacuum_step_hafnia_less_silica_eV": 0.775, "slab_gap_eV": 3.533, "highest_filled_state_shares": {"O": 0.95, "Si": 0.0, "Hf": 0.05, "Ge": 0.0, "Rb": 0.0}, "lowest_empty_state_shares": {"O": 0.69, "Si": 0.22, "Hf": 0.01, "Ge": 0.0, "Rb": 0.08}, "threshold_shift_V": -1.549, "largest_force_left_eV_per_angstrom": 0.063, "dopants": {"Ge": {"effective_coordination_number": 4.41, "oxygen_bond_angstrom": 1.803, "share_of_its_oxygens_on_Si": 0.0, "share_of_its_oxygens_on_Hf": 0.89}, "Rb": {"effective_coordination_number": 4.28, "oxygen_bond_angstrom": 2.885, "share_of_its_oxygens_on_Si": 0.35, "share_of_its_oxygens_on_Hf": 0.65}}, "Si_O_Si_bridges": 47, "oxygens_on_one_Si": 2, "O_O_bonds": 0}, "structure_from_the_learned_potentials": {"cell_angstrom": [10.5, 10.5, 29.0], "elements": "O O O O O O Si O O O O Si O Si O O O O O O Si Si O O O Si O O Si Si O O Si O O O Si Si O O O Si O Si O Si O O O O O Si Si Si O O Si Si O Si O Si O Si O O O Si O O O Si O O O Hf O O O Hf Hf Hf O O O Hf Hf O O O O O O O O O O O Hf O O Hf O Hf O Hf O O Hf Hf O O Hf O O Hf Hf Hf O O O O O Hf Hf Hf O O O O O O Hf O O O Hf Hf O O Hf Hf O O Ge Rb O Rb O Rb O O O O O Rb Rb Ge Rb", "tags": "100011010110110101000100011010111101001101001011100110001101101100100010121122221211212212122221111112212112212121122112222121111212211211122212111111111111111", "positions_angstrom": [[0.215, 5.394, 12.379], [0.661, 9.747, 8.023], [6.392, 0.08, 5.758], [7.056, 6.276, 7.648], [9.129, 1.101, 11.633], [6.573, 4.447, 9.51], [3.548, 4.322, 8.269], [0.828, 0.173, 12.764], [1.014, 5.761, 5.4], [2.286, 8.635, 9.914], [7.306, 8.144, 10.564], [2.032, 4.522, 5.699], [3.738, 6.962, 11.442], [6.475, 9.327, 9.819], [0.21, 8.219, 5.905], [8.593, 2.089, 9.311], [8.786, 9.761, 6.747], [3.617, 5.414, 9.432], [6.623, 9.384, 8.172], [3.448, 2.837, 8.917], [7.683, 5.137, 8.578], [3.574, 8.508, 10.915], [4.848, 4.446, 7.3], [6.923, 8.059, 5.822], [3.56, 4.6, 5.047], [10.339, 6.015, 9.347], [4.991, 4.495, 11.559], [0.083, 6.417, 7.811], [1.672, 9.986, 9.25], [8.781, 2.547, 7.772], [1.014, 7.965, 12.854], [2.53, 4.556, 11.712], [1.798, 9.393, 13.143], [3.149, 9.435, 12.19], [0.452, 0.403, 5.644], [0.677, 2.72, 11.751], [10.4, 6.648, 6.201], [6.131, 1.59, 6.325], [0.614, 4.65, 9.856], [9.0, 7.45, 12.499], [1.228, 3.154, 5.25], [0.951, 4.285, 11.407], [7.602, 1.926, 6.884], [0.953, 1.858, 6.211], [0.219, 7.15, 10.443], [5.069, 4.354, 5.693], [8.769, 5.776, 9.577], [4.913, 9.074, 10.226], [7.116, 2.848, 11.433], [2.431, 1.623, 6.82], [10.278, 2.245, 7.265], [0.256, 1.13, 11.591], [7.894, 1.584, 10.682], [3.51, 1.493, 8.012], [5.62, 2.829, 5.373], [5.017, 1.381, 7.478], [7.398, 7.332, 12.046], [6.567, 4.386, 11.139], [8.871, 6.285, 5.715], [3.746, 5.399, 11.034], [0.879, 0.507, 10.235], [7.275, 6.494, 6.056], [7.266, 5.668, 11.792], [10.469, 7.013, 12.046], [2.263, 4.556, 7.311], [8.531, 4.134, 7.64], [6.896, 0.329, 10.404], [10.399, 9.663, 6.577], [6.222, 5.468, 5.301], [3.064, 0.186, 8.822], [4.165, 0.335, 16.532], [7.186, 9.444, 6.637], [4.129, 9.1, 20.149], [4.108, 10.187, 23.941], [2.388, 9.559, 18.307], [9.264, 8.015, 19.813], [9.344, 2.541, 21.939], [7.604, 7.747, 23.895], [7.61, 10.19, 23.944], [5.855, 3.788, 23.523], [5.922, 2.658, 19.67], [7.606, 1.13, 22.418], [9.519, 4.154, 18.232], [2.253, 6.726, 18.296], [4.105, 2.494, 23.89], [0.488, 0.116, 18.501], [4.11, 6.374, 22.418], [9.357, 0.01, 22.13], [0.38, 0.059, 16.506], [4.104, 4.938, 23.949], [0.511, 9.115, 19.936], [2.35, 2.534, 21.938], [0.61, 4.934, 23.953], [9.352, 7.788, 21.938], [5.859, 0.011, 22.126], [5.858, 6.209, 18.585], [7.701, 1.395, 20.373], [9.045, 9.484, 18.29], [3.913, 5.444, 18.488], [7.692, 6.645, 20.24], [0.665, 3.919, 20.162], [5.859, 9.04, 23.516], [5.853, 2.538, 21.935], [4.328, 10.353, 18.478], [7.605, 4.939, 23.953], [9.396, 2.82, 19.851], [2.29, 9.501, 14.64], [0.6, 2.492, 23.894], [9.354, 3.789, 23.528], [5.797, 7.86, 19.786], [5.858, 5.259, 22.134], [4.123, 1.368, 20.035], [7.607, 6.378, 22.423], [3.989, 6.611, 20.248], [5.572, 8.856, 18.056], [2.36, 9.036, 23.516], [0.611, 6.372, 22.421], [7.718, 5.327, 18.469], [9.42, 6.681, 18.262], [2.366, 7.783, 21.931], [7.599, 2.496, 23.896], [4.114, 7.745, 23.889], [9.358, 5.262, 22.141], [2.349, 8.12, 19.817], [4.106, 1.125, 22.416], [0.609, 5.389, 18.77], [0.571, 6.644, 20.327], [7.592, 3.884, 19.972], [0.602, 1.393, 20.236], [0.615, 7.742, 23.888], [2.095, 2.093, 14.858], [2.358, 5.256, 22.131], [9.358, 9.041, 23.521], [6.283, 0.896, 18.451], [4.206, 3.836, 19.708], [0.608, 10.183, 23.947], [2.252, 0.604, 15.986], [2.348, 2.711, 19.655], [1.981, 1.574, 18.03], [2.355, 0.008, 22.127], [0.606, 1.124, 22.42], [2.356, 3.788, 23.524], [7.455, 9.208, 20.083], [5.859, 7.787, 21.931], [7.832, 0.154, 19.034], [9.373, 8.144, 15.743], [6.46, 7.907, 13.147], [9.929, 2.728, 15.846], [7.42, 5.415, 16.412], [4.884, 8.029, 15.391], [5.769, 3.376, 14.874], [4.471, 5.342, 16.521], [9.162, 1.405, 18.395], [2.205, 4.223, 18.176], [6.238, 3.611, 17.84], [6.63, 1.005, 15.731], [4.122, 1.928, 12.794], [5.967, 4.419, 16.2], [2.666, 4.635, 14.738]]}, "structure_after_r2SCAN": {"cell_angstrom": [10.5, 10.5, 29.0], "elements": "O O O O O O Si O O O O Si O Si O O O O O O Si Si O O O Si O O Si Si O O Si O O O Si Si O O O Si O Si O Si O O O O O Si Si Si O O Si Si O Si O Si O Si O O O Si O O O Si O O O Hf O O O Hf Hf Hf O O O Hf Hf O O O O O O O O O O O Hf O O Hf O Hf O Hf O O Hf Hf O O Hf O O Hf Hf Hf O O O O O Hf Hf Hf O O O O O O Hf O O O Hf Hf O O Hf Hf O O Ge Rb O Rb O Rb O O O O O Rb Rb Ge Rb", "tags": "100011010110110101000100011010111101001101001011100110001101101100100010121122221211212212122221111112212112212121122112222121111212211211122212111111111111111", "positions_angstrom": [[0.149, 5.345, 12.333], [0.661, 9.747, 8.023], [6.392, 0.08, 5.758], [7.056, 6.276, 7.648], [9.116, 1.09, 11.614], [6.566, 4.46, 9.506], [3.548, 4.322, 8.269], [0.762, 0.076, 12.701], [1.014, 5.761, 5.4], [2.29, 8.614, 9.873], [7.3, 8.145, 10.538], [2.032, 4.522, 5.699], [3.763, 6.963, 11.425], [6.467, 9.337, 9.82], [0.21, 8.219, 5.905], [8.594, 2.083, 9.301], [8.786, 9.761, 6.747], [3.603, 5.412, 9.43], [6.623, 9.384, 8.172], [3.448, 2.837, 8.917], [7.683, 5.137, 8.578], [3.571, 8.502, 10.893], [4.848, 4.446, 7.3], [6.923, 8.059, 5.822], [3.56, 4.6, 5.047], [10.342, 5.984, 9.337], [4.974, 4.485, 11.541], [0.083, 6.417, 7.811], [1.675, 9.98, 9.248], [8.781, 2.547, 7.772], [1.037, 7.88, 12.808], [2.499, 4.577, 11.706], [1.766, 9.336, 13.102], [3.116, 9.425, 12.147], [0.452, 0.403, 5.644], [0.669, 2.689, 11.708], [10.4, 6.648, 6.201], [6.131, 1.59, 6.325], [0.607, 4.611, 9.823], [9.004, 7.442, 12.441], [1.228, 3.154, 5.25], [0.936, 4.252, 11.384], [7.602, 1.926, 6.884], [0.953, 1.858, 6.211], [0.238, 7.122, 10.413], [5.069, 4.354, 5.693], [8.77, 5.77, 9.576], [4.905, 9.075, 10.198], [7.142, 2.87, 11.412], [2.431, 1.623, 6.82], [10.278, 2.245, 7.265], [0.244, 1.1, 11.574], [7.886, 1.591, 10.675], [3.51, 1.493, 8.012], [5.62, 2.829, 5.373], [5.017, 1.381, 7.478], [7.395, 7.352, 12.028], [6.552, 4.392, 11.142], [8.871, 6.285, 5.715], [3.733, 5.396, 11.039], [0.872, 0.514, 10.201], [7.275, 6.494, 6.056], [7.227, 5.693, 11.787], [10.463, 6.972, 12.01], [2.263, 4.556, 7.311], [8.531, 4.134, 7.64], [6.887, 0.34, 10.387], [10.399, 9.663, 6.577], [6.222, 5.468, 5.301], [3.064, 0.186, 8.822], [3.94, 0.375, 16.329], [7.186, 9.444, 6.637], [3.917, 8.956, 19.873], [3.893, 10.049, 23.661], [2.171, 9.438, 18.041], [9.049, 7.874, 19.544], [9.129, 2.402, 21.66], [7.389, 7.609, 23.616], [7.395, 10.052, 23.664], [5.64, 3.65, 23.244], [5.73, 2.512, 19.424], [7.392, 0.992, 22.138], [9.312, 4.012, 17.969], [2.067, 6.579, 17.974], [3.89, 2.356, 23.611], [0.251, -0.026, 18.243], [3.895, 6.236, 22.138], [9.142, -0.128, 21.85], [0.148, -0.034, 16.24], [3.889, 4.8, 23.669], [0.291, 8.965, 19.644], [2.135, 2.396, 21.658], [0.395, 4.796, 23.673], [9.137, 7.65, 21.658], [5.644, -0.127, 21.846], [5.642, 6.102, 18.25], [7.49, 1.258, 20.1], [8.817, 9.344, 18.02], [3.733, 5.279, 18.198], [7.464, 6.51, 19.947], [0.454, 3.788, 19.905], [5.644, 8.901, 23.236], [5.638, 2.4, 21.655], [4.099, 10.246, 18.231], [7.39, 4.801, 23.673], [9.188, 2.681, 19.587], [2.233, 9.433, 14.591], [0.385, 2.354, 23.614], [9.139, 3.651, 23.248], [5.578, 7.73, 19.498], [5.644, 5.12, 21.854], [3.899, 1.238, 19.775], [7.392, 6.24, 22.143], [3.779, 6.46, 19.945], [5.356, 8.756, 17.769], [2.146, 8.898, 23.236], [0.396, 6.234, 22.141], [7.511, 5.185, 18.216], [9.223, 6.542, 17.992], [2.151, 7.645, 21.651], [7.384, 2.358, 23.616], [3.899, 7.607, 23.609], [9.143, 5.124, 21.861], [2.142, 7.97, 19.524], [3.892, 0.987, 22.136], [0.402, 5.245, 18.515], [0.378, 6.514, 20.044], [7.389, 3.754, 19.727], [0.376, 1.254, 19.96], [0.4, 7.604, 23.608], [1.819, 2.12, 14.67], [2.144, 5.118, 21.851], [9.143, 8.903, 23.241], [6.065, 0.765, 18.191], [4.014, 3.694, 19.416], [0.393, 10.045, 23.667], [2.009, 0.636, 15.82], [2.137, 2.59, 19.413], [1.736, 1.459, 17.794], [2.14, -0.13, 21.847], [0.391, 0.986, 22.141], [2.141, 3.65, 23.244], [7.231, 9.075, 19.815], [5.645, 7.649, 21.651], [7.609, 0.018, 18.768], [8.957, 7.988, 15.525], [6.511, 7.981, 13.144], [9.36, 2.541, 15.588], [7.244, 5.28, 16.147], [4.654, 7.771, 15.242], [5.954, 3.07, 14.664], [4.283, 5.004, 16.186], [8.933, 1.266, 18.13], [1.998, 4.081, 17.914], [6.102, 3.472, 17.608], [6.411, 0.515, 15.447], [4.045, 2.068, 13.011], [5.856, 4.186, 15.944], [1.922, 4.717, 14.993]]}, "run_times": ["melt and quench of 2 cells with the learned potential PET-MAD, 64 runs (159 atoms): 2,054 to 6,371 s each on 4 vCPUs (AMD EPYC, Intel Xeon).", "r²SCAN relaxation, 125 runs (159 atoms): 105 to 773 s each on 16 vCPUs (AMD EPYC, Intel Xeon).", "HSE06 single point, 4 runs (159 atoms): 440 to 1,208 s each on 16 vCPUs (AMD EPYC, Intel Xeon)."]}